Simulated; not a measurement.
{"formula": "Ti9W4Co", "space_group": "P6_3/mmc", "property": "electric field gradients and quadrupole couplings", "method": {"name": "r²SCAN", "program": "dft", "known_error": "In our tests on 74 crystals, 83 quadrupole couplings of various elements lay typically 10% from the measured ones, and within 25% four times in five, though small ones can be far off."}, "notes": ["The gradients are for atoms at rest. Vzz is the tensor's principal value of largest size. A coupling is the size of eQVzz/h, for the isotope's tabulated quadrupole moment Q (Stone, IAEA, INDC(NDS)-0833, 2021). A site's number counts its element's sites in the structure's order.", "Spin–orbit coupling is left out, which can move the gradients at and beside W. In our tests it moved some heavy elements' by next to nothing, and Bi's in Bi₂Se₃ by over half.", "We haven't compared a gradient at W1 and W2 with measurement, so the known error doesn't cover it.", "The remaining notes are on the crystal's structure and ground state.", "r²SCAN puts the magnetic metals Cr, Fe and Co too low in energy beside many of their compounds, so one that has been made can seem unstable, most of all where that element is among its competing phases."], "values": {"sites": {"Ti1": {"Vzz_1e21_V_per_m2": -5.32, "asymmetry": 0.52, "isotope": "49Ti", "quadrupole_coupling_size_MHz": 31.8, "highest_NQR_line_MHz": 6.62}, "Ti2": {"Vzz_1e21_V_per_m2": -3.63, "asymmetry": 0.22, "isotope": "49Ti", "quadrupole_coupling_size_MHz": 21.7, "highest_NQR_line_MHz": 4.62}, "W1": {"Vzz_1e21_V_per_m2": 16.6, "asymmetry": 0.0}, "W2": {"Vzz_1e21_V_per_m2": -4.47, "asymmetry": 0.44}, "Co": {"Vzz_1e21_V_per_m2": 8.74, "asymmetry": 0.0, "Vzz_axis": "along c", "isotope": "59Co", "quadrupole_coupling_size_MHz": 88.7, "highest_NQR_line_MHz": 19.0}}}, "structure": {"cell": {"a": 8.211, "c": 8.087}, "sites": [["Ti", "6h", 0.54, 0.08, 0.25], ["Ti", "12k", 0.2037, 0.4074, 0.0604], ["W", "2a", 0, 0, 0], ["W", "6h", 0.883, 0.766, 0.25], ["Co", "2c", "1/3", "2/3", 0.25]], "relaxed_in": "r²SCAN", "starting_structure": "a guess, made by putting other elements into a known structure and scaling its cell"}, "ground_state": {"method": "r²SCAN", "program": "dft", "energy_above_hull_meV_per_atom": 70, "magnetic_order": "none"}, "notes_on_the_results": {"notes": ["By Löwdin's projections, Co's d orbitals hold 7.92 electrons, and dxy + dx²−y² − (dxz + dyz)/2 − dz² is +0.05, with z along the axis of Vzz. These counts move charge from anions to cations, so they compare only between sites with like neighbours, and to about 0.03 electron. A positive imbalance makes Vzz more positive, but uneven p orbitals, which aren't counted, often outweigh it.", "At Ti1, Ti2, W1 and W2, a coarser mesh of k-points may change the gradient by up to a quarter, or by 0.04 × 10²¹ V/m² where it is small."]}, "run_times": {"this_property": ["r²SCAN single point with electric field gradients (28 atoms, 7×7×7 k-mesh): 25 s on 16 vCPUs (Intel Xeon).", "r²SCAN single point with electric field gradients (28 atoms, 5×5×5 k-mesh): 78 s on 4 vCPUs (Intel Xeon).", "r²SCAN single point (28 atoms, 6×6×6 k-mesh): 38 s on 16 vCPUs (Intel Xeon).", "Together these used 22 vCPU-minutes."]}}